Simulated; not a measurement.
{"material": "amorphous HfSiO₄", "defect": "Si in place of Hf", "method": "These results are calculated by density functional theory, in the hybrid HSE06 unless a key names another functional. The film is modelled by 6 periodic cells, with no surface, which were chosen from 8 for a low energy, a wide gap and few dangling bonds. First the learned potential PET-MAD-S 1.6 quenched them from the melt at about 70 K/ps, with springs to keep hot anions from pairing. r²SCAN then aged each by keeping whichever of over 100 local disturbances lowered it, and r²SCAN+rVV10 relaxed it to zero stress. Plain r²SCAN then relaxed its atoms once more. Each site is a random Hf atom of a cell. The film only relaxes about the defect, and isn't melted or annealed with it, so an impurity that was there during growth may be bonded otherwise. Our plane-wave PAW DFT code relaxed each charge at fixed volume and spin, first in r²SCAN (500 eV) from distorted starts and from the neighbouring charges' structures, and then in HSE06 (450 eV) from the best of those, at Γ. Spin–orbit coupling and zero-point motion are left out. Charged cells have Kumagai and Oba's correction, and vertical levels that of Gake et al., both in our own code, with the film's dielectric constants from perturbation theory in r²SCAN, at Γ in one to three of its cells.", "known_error": "In our tests, mostly on vacancies, H and main-group guests in oxides and nitrides, a site's thermodynamic level in HSE06 moved by 0.05 eV in VASP at the same structures (root mean square), by 0.2 in a cell four times as large, and by 0.2 with 60% more starts, which moved a mean of six sites by 0.1. Most hardly moved, and a few by 1 eV or more. Those starts moved HSE06's vertical levels by 0.4 eV, and formation energies in both HSE06 and r²SCAN by 0.2, apart from two sites in Si₃N₄. Where we compared them, HSE06's gaps of such cells lay from about 1.5 eV under measured ones (SiO₂ and AlN) to about 1 over (Nb₂O₅), so whether a level near an edge is in a real film's gap isn't settled.", "check_against_measurements": "In HSE06, eleven vertical levels in amorphous oxides were 0.9 eV from measured absorption, photoemission and detrapping energies (root mean square), which misses our bar of 0.6, though an absorption also has the attraction that these leave out. The error in a change was 1.2 eV, against 2.1 for predicting none. HSE06's thermodynamic levels in two silicate glasses failed against redox potentials in melts: under 80% of pairs were in order, and changes were worse than predicting none. A melt compensates each charge and these cells don't, and the errors follow the defect's charge, by about 1 eV for each unit.", "definitions": "A level is the Fermi level at which two relaxed charges are equal in energy, whatever barrier lies between them. A vertical level keeps the atoms of its first charge, and has no attraction between electron and hole. Each method's edges are its own highest filled and lowest empty levels of the same cell with nothing added. They can be tail states, and they and the film's own traps can lie on the miscoordinated atoms that a fast quench leaves. U is the level at which a charge gains an electron less that at which it loses one. It is given only at sites where every carrier is on or beside the defect, and the spin on the Si changes in both steps with no bond between anions made or broken, so its mean needn't be the difference of the mean levels. A carrier counts as spread if under about half of it lies in a sphere of 15 atoms' volume. So small a cell can't hold a shallow, hydrogen-like state. A state with no unpaired electron is spin-restricted. Each method has its own state of each charge, which is the lowest that it found, except that one with a spread carrier has to be 0.7 eV lower to count, and one with a carrier trapped elsewhere 0.5 eV. Charges that weren't tried can be lower, as the film itself can trap further carriers. A bond is any contact within 0.45 Å of the covalent radii's sum that no third atom bridges at over 80°. Formation energies have the Fermi level at the method's own valence edge, and exchange atoms with Si and hcp Hf. They leave out what the glass itself gained, where undoing the defect shows a gain. If the Si held all the change, its formal valence would be the charge plus 4. An atom's spin or share is that in its Voronoi cell.", "charges_tried": ["+1", "0", "−1", "−2"], "site": "5 of 6", "place_angstrom": [3.83, 9.63, 4.35], "bonds_of_the_Hf_that_was_there_in_r2scan": "O at 1.93, O at 1.97, O at 2.02, O at 2.06, O at 2.18 Å", "the_host_cells_atoms_by_number_of_bonds_in_r2scan": {"Hf": {"5": 5, "6": 9, "7": 4}, "O": {"2": 40, "3": 29, "4": 3}, "Si": {"4": 18}}, "structure_before_relaxing_made_from_the_r2scan_host": {"lattice_angstrom": [[11.917, 0.089, -0.048], [0.1, 10.959, -0.023], [-0.044, -0.022, 11.707]], "positions_angstrom": {"Hf1": [8.77, 1.28, 11.3], "Hf2": [3.52, 7.93, 1.06], "Hf3": [5.63, 10.28, 0.23], "Hf4": [7.26, 10.35, 9.0], "Hf5": [11.68, 1.98, 4.82], "Hf6": [6.43, 8.06, 6.2], "Hf7": [4.87, 8.41, 9.19], "Hf8": [7.52, 6.52, 8.94], "Hf9": [10.15, 3.34, 2.2], "Hf10": [7.11, 8.44, 2.9], "Hf11": [7.24, 3.29, 9.19], "Hf12": [11.33, 5.19, 5.19], "Hf13": [0.29, 3.2, 10.49], "Hf14": [1.76, 10.79, 9.39], "Hf15": [8.92, 8.49, 11.28], "Hf16": [0.06, 0.48, 0.44], "Hf17": [10.35, 4.05, 7.98], "O18": [3.36, 3.97, 8.41], "O19": [3.06, 6.53, 9.05], "O20": [10.43, 0.71, 10.25], "O21": [10.52, 1.32, 3.08], "O22": [12.01, 10.23, 8.63], "O23": [5.75, 6.94, 8.07], "O24": [9.33, 9.65, 9.22], "O25": [10.73, 4.71, 10.14], "O26": [1.11, 6.04, 4.98], "O27": [8.04, 8.33, 4.79], "O28": [8.25, 10.84, 2.82], "O29": [1.53, 7.56, 7.08], "O30": [10.36, 8.79, 5.96], "O31": [9.82, 6.41, 4.9], "O32": [5.85, 2.89, 10.71], "O33": [8.52, 4.91, 8.46], "O34": [10.9, 3.3, 6.06], "O35": [6.68, 6.6, 2.67], "O36": [0.69, 7.6, 9.62], "O37": [2.1, 0.93, 7.92], "O38": [6.04, 6.36, 5.38], "O39": [10.88, 8.17, 11.49], "O40": [10.05, 0.55, 7.5], "O41": [5.52, 9.01, 1.8], "O42": [1.62, 1.9, 5.44], "O43": [7.21, 8.32, 9.88], "O44": [6.12, 0.85, 1.35], "O45": [4.07, 4.96, 10.86], "O46": [11.17, 2.48, 0.46], "O47": [8.79, 6.39, 10.75], "O48": [5.72, 9.12, 4.58], "O49": [7.51, 0.25, 7.24], "O50": [1.34, 0.48, 1.91], "O51": [11.59, 3.72, 3.56], "O52": [8.39, 8.41, 1.4], "O53": [8.7, 1.75, 5.4], "O54": [8.72, 2.66, 7.79], "O55": [5.89, 9.38, 7.68], "O56": [8.45, 2.06, 1.49], "O57": [3.17, 10.62, 5.87], "O58": [5.26, 4.59, 3.55], "O59": [1.71, 7.49, 0.34], "O60": [3.64, 10.64, 0.53], "O61": [10.53, 9.63, 3.43], "O62": [11.61, 11.06, 5.31], "O63": [3.98, 2.03, 6.62], "O64": [7.8, 10.4, 11.31], "O65": [11.17, 5.58, 7.12], "O66": [5.84, 3.29, 7.88], "O67": [8.3, 7.44, 7.07], "O68": [1.64, 4.57, 10.28], "O69": [4.63, 8.21, 11.17], "O70": [11.74, 2.81, 8.69], "O71": [3.7, 0.37, 3.22], "O72": [0.91, 9.76, 11.18], "O73": [3.19, 7.84, 5.03], "O74": [5.96, 4.7, 0.99], "O75": [5.39, 10.35, 9.91], "O76": [4.39, 4.5, 6.05], "O77": [10.21, 10.81, 1.0], "O78": [7.63, 1.3, 9.68], "O79": [8.87, 3.71, 3.67], "O80": [2.84, 9.01, 8.9], "O81": [6.82, 2.05, 3.62], "O82": [2.78, 9.19, 2.49], "O83": [6.51, 5.19, 10.09], "O84": [8.66, 3.46, 10.85], "O85": [9.91, 4.9, 1.0], "O86": [6.94, 3.88, 5.46], "O87": [0.75, 8.63, 4.77], "O88": [1.23, 1.33, 10.74], "O89": [4.13, 6.35, 1.94], "Si90": [8.7, 1.27, 6.96], "Si91": [7.29, 1.24, 2.34], "Si92": [7.84, 2.89, 4.58], "Si93": [0.51, 8.15, 11.15], "Si94": [2.66, 1.13, 6.41], "Si95": [5.55, 4.38, 11.16], "Si96": [5.65, 4.84, 5.11], "Si97": [10.5, 10.73, 8.84], "Si98": [9.23, 7.66, 5.71], "Si99": [9.9, 10.86, 2.62], "Si100": [9.46, 4.92, 11.15], "Si101": [11.31, 9.56, 4.89], "Si102": [1.93, 7.63, 8.61], "Si103": [4.38, 3.44, 7.26], "Si104": [5.5, 5.56, 2.29], "Si105": [2.92, 10.8, 1.99], "Si106": [3.04, 4.97, 9.63], "Si107": [1.69, 7.47, 5.45], "Si108": [3.83, 9.63, 4.35]}}, "gap_in_hse06_ev": 5.92, "gap_in_r2scan_ev": 4.71, "levels": [{"charges": "+1/0", "above_valence_edge_in_hse06_ev": 0.64, "below_conduction_edge_in_hse06_ev": 5.28, "above_valence_edge_in_r2scan_ev": -0.07, "notes_on_hse06": ["Here a carrier lies mainly on the film's atoms beyond the defect's first neighbours at charge +1, in a trap that the film has anyway or that the defect made."]}, {"charges": "0/−1", "above_valence_edge_in_hse06_ev": 5.36, "below_conduction_edge_in_hse06_ev": 0.56, "above_valence_edge_in_r2scan_ev": 4.42, "notes_on_hse06": ["Here a carrier lies mainly on the film's atoms beyond the defect's first neighbours at charge −1, in a trap that the film has anyway or that the defect made."]}, {"charges": "−1/−2", "above_valence_edge_in_hse06_ev": 5.5, "below_conduction_edge_in_hse06_ev": 0.42, "above_valence_edge_in_r2scan_ev": 4.63, "notes_on_hse06": ["Here a carrier lies mainly on the film's atoms beyond the defect's first neighbours at charge −1, in a trap that the film has anyway or that the defect made."]}], "vertical_levels": [{"from_charge": "−2", "to_charge": "−1", "above_valence_edge_in_hse06_ev": 0.78, "below_conduction_edge_in_hse06_ev": 5.14}], "states_in_hse06": [{"charge": "+1", "unpaired_electrons": 1, "carriers": "some trapped elsewhere in the film", "lowest_of_the_charges_tried_at_fermi_levels": "below 0.64 eV", "formation_energy_in_r2scan_ev": 1.85, "correction_included_in_hse06_ev": -0.04, "bonds_of_the_added_Si": "O at 1.61, O at 1.61, O at 1.64, O at 1.64 Å", "atoms_with_most_spin": [{"atom": "O55", "spin": 0.55, "from_the_added_atom_angstrom": 3.8, "bonds": "Hf at 2.09, Hf at 2.20, Hf at 2.22 Å"}, {"atom": "O23", "spin": 0.44, "from_the_added_atom_angstrom": 4.6, "bonds": "Hf at 2.10, Hf at 2.15, Hf at 2.22 Å"}], "other_minima": [{"uncorrected_energy_over_this_in_hse06_ev": 0.61, "unpaired_electrons": 1}], "unpaired_electrons_tried_in_either_method": [1], "starts": {"HSE06": 3, "r²SCAN": 9}, "largest_force_ev_per_angstrom": 0.018, "relaxed_positions_of_atoms_that_moved_over_0.15_angstrom": {"Hf2": [3.07, 7.21, 0.78], "Hf3": [5.55, 10.77, 0.36], "Hf4": [7.28, 10.4, 9.15], "Hf5": [11.84, 1.98, 4.83], "Hf7": [4.83, 8.45, 9.47], "Hf9": [10.31, 3.37, 2.24], "Hf14": [1.68, 10.68, 9.33], "Hf15": [8.8, 8.51, 11.37], "Hf16": [0.08, 0.3, 0.44], "O18": [3.47, 3.87, 8.39], "O19": [2.93, 6.38, 8.92], "O23": [5.74, 7.17, 8.08], "O26": [1.14, 6.16, 4.88], "O28": [8.25, 11.01, 2.82], "O29": [1.71, 7.67, 6.93], "O32": [5.77, 3.01, 10.65], "O35": [6.27, 6.82, 2.6], "O36": [0.59, 7.6, 9.36], "O37": [2.14, 0.72, 7.85], "O38": [5.85, 6.37, 5.41], "O39": [10.73, 8.27, 11.26], "O41": [5.85, 9.49, 1.71], "O42": [1.8, 1.66, 5.36], "O43": [7.14, 8.31, 10.02], "O44": [6.26, 1.33, 1.28], "O48": [5.47, 9.17, 4.67], "O49": [7.38, 0.33, 7.39], "O50": [1.24, 0.13, 1.99], "O51": [11.77, 3.74, 3.58], "O52": [8.48, 8.3, 1.52], "O55": [5.96, 9.26, 7.78], "O56": [8.63, 2.19, 1.56], "O57": [3.46, 10.44, 5.94], "O58": [5.42, 4.54, 3.52], "O59": [1.25, 6.99, 0.07], "O60": [3.64, 10.99, 0.75], "O61": [10.42, 9.71, 3.5], "O63": [4.1, 1.86, 6.68], "O68": [1.68, 4.34, 10.23], "O69": [4.37, 7.9, 11.25], "O71": [3.44, -0.44, 3.42], "O72": [0.95, 9.58, 11.12], "O73": [3.12, 8.12, 4.76], "O74": [5.96, 4.86, 0.91], "O76": [4.44, 4.31, 5.96], "O79": [9.09, 3.76, 3.77], "O81": [6.92, 2.24, 3.66], "O82": [2.63, 8.76, 1.8], "O83": [6.43, 5.28, 9.97], "O86": [7.09, 4.06, 5.48], "O87": [0.63, 8.72, 4.75], "O88": [1.2, 1.18, 10.71], "O89": [3.82, 5.93, 2.0], "Si91": [7.4, 1.46, 2.37], "Si92": [7.97, 3.01, 4.64], "Si93": [0.35, 8.02, 10.93], "Si94": [2.81, 0.95, 6.39], "Si103": [4.48, 3.31, 7.23], "Si105": [2.79, 10.35, 1.98], "Si107": [1.67, 7.62, 5.3], "Si108": [3.88, 9.56, 4.65]}}, {"charge": "0", "unpaired_electrons": 0, "lowest_of_the_charges_tried_at_fermi_levels": "above 0.64 eV and below 5.36 eV", "formation_energy_in_r2scan_ev": 1.77, "bonds_of_the_added_Si": "O at 1.61, O at 1.61, O at 1.63, O at 1.64 Å", "unpaired_electrons_tried_in_either_method": [0], "starts": {"HSE06": 1, "r²SCAN": 9}, "largest_force_ev_per_angstrom": 0.014, "relaxed_positions_of_atoms_that_moved_over_0.15_angstrom": {"Hf2": [3.13, 7.21, 0.67], "Hf3": [5.61, 10.7, 0.34], "Hf5": [11.85, 1.98, 4.84], "Hf9": [10.36, 3.36, 2.21], "Hf13": [0.28, 3.02, 10.48], "Hf14": [1.72, 10.63, 9.32], "Hf16": [0.11, 0.29, 0.43], "O18": [3.49, 3.79, 8.41], "O19": [2.85, 6.29, 8.89], "O26": [1.11, 6.13, 4.85], "O28": [8.29, 11.03, 2.84], "O29": [1.69, 7.63, 6.9], "O35": [6.31, 6.73, 2.56], "O36": [0.57, 7.6, 9.33], "O37": [2.19, 0.71, 7.85], "O38": [5.85, 6.41, 5.4], "O39": [10.74, 8.26, 11.25], "O41": [5.87, 9.44, 1.74], "O42": [1.81, 1.67, 5.37], "O44": [6.35, 1.28, 1.23], "O46": [11.34, 2.37, 0.52], "O48": [5.46, 9.12, 4.7], "O50": [1.28, 0.09, 1.96], "O51": [11.8, 3.73, 3.58], "O52": [8.46, 8.28, 1.51], "O56": [8.68, 2.19, 1.54], "O57": [3.43, 10.42, 5.91], "O59": [1.28, 6.98, 0.01], "O60": [3.71, 10.99, 0.75], "O63": [4.12, 1.85, 6.64], "O66": [5.98, 3.22, 7.8], "O68": [1.72, 4.27, 10.28], "O69": [4.42, 7.9, 11.15], "O71": [3.46, -0.48, 3.41], "O72": [0.96, 9.56, 11.11], "O73": [3.1, 8.09, 4.73], "O76": [4.46, 4.33, 6.01], "O79": [9.12, 3.8, 3.75], "O80": [2.86, 8.86, 8.89], "O81": [6.96, 2.29, 3.62], "O82": [2.68, 8.74, 1.73], "O85": [10.07, 4.87, 0.96], "O86": [7.1, 4.1, 5.45], "O87": [0.62, 8.69, 4.73], "O88": [1.23, 1.15, 10.68], "O89": [3.83, 5.94, 1.95], "Si91": [7.44, 1.47, 2.36], "Si92": [7.99, 3.06, 4.61], "Si93": [0.36, 8.01, 10.9], "Si94": [2.83, 0.93, 6.39], "Si102": [1.92, 7.54, 8.46], "Si103": [4.5, 3.29, 7.23], "Si104": [5.34, 5.48, 2.27], "Si105": [2.84, 10.32, 1.94], "Si106": [3.02, 4.81, 9.55], "Si107": [1.65, 7.58, 5.28], "Si108": [3.88, 9.52, 4.64]}}, {"charge": "−1", "unpaired_electrons": 1, "carriers": "some trapped elsewhere in the film", "lowest_of_the_charges_tried_at_fermi_levels": "above 5.36 eV and below 5.50 eV", "formation_energy_in_r2scan_ev": 6.2, "correction_included_in_hse06_ev": 0.38, "bonds_of_the_added_Si": "O at 1.61, O at 1.61, O at 1.62, O at 1.64 Å", "atoms_with_most_spin": [{"atom": "Hf14", "spin": 0.36, "from_the_added_atom_angstrom": 5.0, "bonds": "O at 1.91, O at 1.99, O at 2.06, O at 2.20, O at 2.25 Å"}, {"atom": "Hf7", "spin": 0.26, "from_the_added_atom_angstrom": 4.7, "bonds": "O at 1.97, O at 2.07, O at 2.09, O at 2.09, O at 2.18, O at 2.72 Å"}, {"atom": "O80", "spin": 0.1, "from_the_added_atom_angstrom": 4.2, "bonds": "Si at 1.65, Hf at 2.09, Hf at 2.20 Å"}], "other_minima": [{"uncorrected_energy_over_this_in_hse06_ev": 0.2, "unpaired_electrons": 1}], "unpaired_electrons_tried_in_either_method": [1], "starts": {"HSE06": 2, "r²SCAN": 14}, "largest_force_ev_per_angstrom": 0.036, "relaxed_positions_of_atoms_that_moved_over_0.15_angstrom": {"Hf2": [3.15, 7.19, 0.61], "Hf3": [5.58, 10.69, 0.42], "Hf6": [6.22, 8.1, 6.33], "Hf7": [4.68, 8.72, 9.28], "Hf9": [10.36, 3.3, 2.15], "Hf12": [11.08, 5.18, 5.01], "Hf13": [0.22, 2.89, 10.41], "Hf14": [1.87, 10.56, 9.29], "Hf16": [0.11, 0.15, 0.34], "O18": [3.54, 3.63, 8.47], "O19": [2.56, 6.01, 8.8], "O22": [12.0, 10.09, 8.56], "O23": [5.61, 7.09, 8.16], "O26": [0.85, 6.07, 4.65], "O27": [7.78, 8.43, 4.87], "O28": [8.25, 11.03, 2.81], "O29": [1.42, 7.33, 6.82], "O30": [10.13, 8.88, 6.0], "O31": [9.61, 6.54, 4.83], "O32": [5.72, 2.92, 10.64], "O35": [6.38, 6.66, 2.59], "O36": [0.4, 7.43, 9.31], "O38": [5.83, 6.39, 5.47], "O39": [10.79, 8.23, 11.33], "O41": [5.87, 9.38, 1.79], "O42": [1.76, 1.67, 5.36], "O44": [6.22, 1.29, 1.35], "O46": [11.21, 2.27, 0.45], "O48": [5.25, 9.08, 4.84], "O50": [1.21, 0.01, 1.93], "O51": [11.78, 3.66, 3.5], "O52": [8.49, 8.26, 1.51], "O55": [5.91, 9.51, 7.8], "O56": [8.63, 2.19, 1.52], "O57": [3.19, 10.34, 5.98], "O59": [1.32, 6.89, -0.06], "O60": [3.69, 10.97, 0.85], "O61": [10.33, 9.67, 3.49], "O63": [4.09, 1.76, 6.59], "O64": [7.95, 10.46, 11.41], "O65": [11.01, 5.64, 6.92], "O66": [6.0, 3.06, 7.81], "O67": [8.13, 7.45, 7.09], "O68": [1.76, 4.01, 10.39], "O69": [4.38, 8.0, 11.09], "O71": [3.29, -0.58, 3.48], "O72": [1.01, 9.45, 11.05], "O73": [2.92, 7.98, 4.76], "O75": [5.53, 10.4, 10.14], "O76": [4.5, 4.26, 6.07], "O79": [9.21, 3.86, 3.8], "O80": [2.67, 8.6, 8.71], "O81": [7.03, 2.34, 3.62], "O82": [2.64, 8.68, 1.69], "O85": [10.1, 4.85, 0.95], "O86": [7.13, 4.12, 5.46], "O87": [0.49, 8.64, 4.72], "O88": [1.23, 1.07, 10.67], "O89": [3.87, 5.99, 1.95], "Si91": [7.41, 1.48, 2.36], "Si92": [8.05, 3.09, 4.64], "Si93": [0.35, 7.92, 10.86], "Si94": [2.73, 0.92, 6.4], "Si98": [9.02, 7.73, 5.71], "Si101": [11.11, 9.61, 4.93], "Si102": [1.71, 7.3, 8.37], "Si103": [4.52, 3.16, 7.25], "Si104": [5.34, 5.47, 2.29], "Si105": [2.78, 10.26, 1.97], "Si106": [2.97, 4.65, 9.57], "Si107": [1.45, 7.45, 5.21], "Si108": [3.68, 9.43, 4.73]}}, {"charge": "−2", "unpaired_electrons": 0, "carriers": "on or beside the defect", "lowest_of_the_charges_tried_at_fermi_levels": "above 5.50 eV", "formation_energy_in_r2scan_ev": 10.82, "correction_included_in_hse06_ev": 0.96, "bonds_of_the_added_Si": "O at 1.66, O at 1.66, O at 1.67, Si at 2.45 Å", "other_minima": [{"uncorrected_energy_over_this_in_hse06_ev": -0.25, "unpaired_electrons": 0, "carriers": "some trapped elsewhere in the film"}, {"uncorrected_energy_over_this_in_hse06_ev": 0.17, "unpaired_electrons": 2, "carriers": "some trapped elsewhere in the film"}], "unpaired_electrons_tried_in_either_method": [0, 2], "starts": {"HSE06": 3, "r²SCAN": 23}, "largest_force_ev_per_angstrom": 0.017, "relaxed_positions_of_atoms_that_moved_over_0.15_angstrom": {"Hf1": [8.92, 1.34, 11.35], "Hf2": [3.28, 7.55, 0.66], "Hf3": [5.47, 10.37, 0.22], "Hf4": [7.4, 10.43, 9.16], "Hf5": [11.83, 1.96, 4.85], "Hf6": [6.07, 8.05, 6.27], "Hf7": [4.89, 8.58, 8.96], "Hf8": [7.57, 6.68, 8.99], "Hf10": [6.96, 8.41, 2.92], "Hf13": [0.28, 2.99, 10.48], "Hf14": [1.72, 10.59, 9.27], "Hf15": [8.88, 8.5, 11.47], "Hf16": [0.12, 0.27, 0.42], "O18": [3.45, 3.68, 8.43], "O19": [2.59, 6.13, 8.8], "O22": [11.95, 10.23, 8.46], "O23": [5.7, 6.85, 8.31], "O26": [1.14, 6.22, 4.86], "O27": [7.79, 8.25, 4.82], "O29": [1.51, 7.69, 6.96], "O30": [10.04, 8.85, 6.01], "O32": [5.76, 2.98, 10.6], "O33": [8.62, 5.0, 8.61], "O34": [11.06, 3.33, 6.04], "O35": [6.48, 6.57, 2.66], "O36": [0.39, 7.54, 9.38], "O37": [2.36, 0.31, 7.68], "O38": [5.67, 6.34, 5.41], "O40": [9.85, 0.55, 7.57], "O41": [5.62, 9.12, 1.68], "O42": [1.79, 1.52, 5.37], "O43": [7.28, 8.28, 10.23], "O45": [4.1, 5.17, 10.68], "O46": [11.2, 2.32, 0.46], "O47": [8.91, 6.4, 10.85], "O48": [5.41, 9.24, 4.65], "O49": [7.3, 0.54, 7.43], "O50": [1.28, 0.28, 1.97], "O52": [8.4, 8.37, 1.61], "O53": [8.55, 1.81, 5.45], "O54": [8.79, 2.8, 7.77], "O55": [6.69, 9.1, 7.91], "O57": [4.37, 8.76, 7.05], "O58": [5.11, 4.54, 3.53], "O59": [1.52, 7.06, -0.05], "O60": [3.68, 10.97, 0.74], "O61": [10.35, 9.69, 3.52], "O62": [11.38, 11.13, 5.43], "O63": [4.14, 1.74, 6.64], "O64": [7.97, 10.49, 11.35], "O67": [8.19, 7.17, 7.01], "O68": [1.82, 4.13, 10.41], "O69": [4.42, 8.4, 11.06], "O71": [3.44, -0.33, 3.47], "O72": [0.91, 9.57, 11.07], "O73": [2.94, 8.37, 4.81], "O76": [4.33, 4.21, 6.0], "O78": [7.78, 1.44, 9.78], "O80": [2.66, 8.75, 9.08], "O81": [6.83, 2.19, 3.55], "O82": [2.53, 8.88, 1.82], "O83": [6.64, 5.23, 10.16], "O85": [10.11, 4.86, 1.0], "O86": [6.93, 4.02, 5.36], "O87": [0.45, 8.71, 4.82], "O88": [1.24, 1.13, 10.66], "O89": [3.96, 6.21, 1.86], "Si90": [8.57, 1.38, 7.02], "Si93": [0.38, 7.98, 10.96], "Si94": [2.96, 0.7, 6.21], "Si98": [9.02, 7.61, 5.69], "Si101": [11.04, 9.64, 5.0], "Si102": [1.76, 7.48, 8.51], "Si103": [4.47, 3.2, 7.25], "Si104": [5.35, 5.5, 2.26], "Si105": [2.82, 10.45, 2.02], "Si106": [3.0, 4.76, 9.55], "Si107": [1.58, 7.7, 5.35], "Si108": [3.84, 9.76, 4.84]}}]}